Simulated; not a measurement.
{"formula": "Co2AgZn9", "space_group": "P4/mmm", "property": "plasma frequency and Fermi velocity", "method": {"name": "r²SCAN", "program": "The DFT code and BoltzTraP2 26.3.1", "known_error": "In our tests on 28 metals, its plasma frequencies missed the measured ones by 13% in the median and were mostly too high, most of all in the magnets Fe and FeSn, at 1.7 and 2.6 times the measured."}, "notes": ["BoltzTraP2 interpolated the bands from 1066 irreducible k-points. The sums over the Fermi surface are at 300 K, without spin–orbit coupling. The plasma frequency is Drude's, unscreened. All electrons are taken to have one mean free path λ, which isn't calculated. Correlations that make electrons heavier are left out.", "These are the figures of the magnetic order that is given, and can change much with that order.", "The remaining notes are on the crystal's structure and ground state.", "r²SCAN puts the magnetic metals Cr, Fe and Co too low in energy beside many of their compounds, so one that has been made can seem unstable, most of all where that element is among its competing phases.", "r²SCAN can give a metal moments that are too large, or that the real one lacks, and can choose the wrong order."], "structure": {"cell": {"a": 3.806, "c": 11.073}, "sites": [["Co", "2g", 0, 0, 0.3469], ["Ag", "1a", 0, 0, 0], ["Zn", "1c", 0.5, 0.5, 0], ["Zn", "2e", 0, 0.5, 0.5], ["Zn", "2h", 0.5, 0.5, 0.3385], ["Zn", "4i", 0, 0.5, 0.1828]], "relaxed_in": "r²SCAN", "starting_structure": "a calculated one from the Alexandria database"}, "values": {"plasma_frequency_eV": 2.77, "rms_fermi_velocity_1e5_m_per_s": 3.82, "resistivity_times_mean_free_path_1e-16_ohm_m2": 28.2, "lowest_plasma_frequency_eV": 2.2, "highest_plasma_frequency_eV": 3.02, "resistivity_times_mean_free_path_along_best_axis_1e-16_ohm_m2": 24.7, "resistivity_times_mean_free_path_along_worst_axis_1e-16_ohm_m2": 39.1}, "ground_state": {"method": "r²SCAN", "program": "dft", "energy_above_hull_meV_per_atom": 51, "magnetic_order": "antiferromagnetic"}, "notes_on_the_results": {"notes": ["The plasma frequency is 3.02 eV in the ab plane and 2.20 along c, with a root mean square of 2.77. On their own k-mesh, these sums have 0.27 states per eV and atom at the Fermi level.", "The resistivity times λ is 24.7 × 10⁻¹⁶ Ω m² in the ab plane and 39.1 along c, with a harmonic mean of 28.2."]}, "run_times": {"this_property": ["r²SCAN single point with band energies, 10 runs (24 atoms, 392 k-points, spin-polarised): from 25 s (bands at 72 k-points) to 4.9 min (bands at 320 k-points) on 16 vCPUs, summing to 27 min.", "BoltzTraP2, band interpolation and Boltzmann transport, 5 runs (24 atoms, 16 bands): from 5 s (30 irreducible k-points) to 19 s (1,066 irreducible k-points) on 4 vCPUs (AMD EPYC), summing to 50 s.", "Together these used 7.2 vCPU-hours."]}}